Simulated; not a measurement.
{"formula": "Ca4AsPO", "space_group": "I4mm", "property": "point defect", "of": {"defect": "P vacancy"}, "method": {"name": "r²SCAN supercell at one k-point, searched from several starting structures in PBEsol, corrected for its size, and set against HSE06's band edges", "program": "VASP 6.6.1, with our DFT code for the band edges and the permittivity, and pydefect 0.10.1 for the correction", "known_error": "Seven anion vacancies' levels were 0.6 eV from measured ones on average; formation energies were 0.5 eV off for Schottky and Frenkel pairs, nearly all in halides, and a like calculation of neutral oxygen vacancies was 0.8 eV off."}, "notes": ["Charges from +3 to +1 were calculated, in a supercell of 49 atoms whose images lie 10.1 Å apart. There, at one mean-value k-point, away from Γ, VASP relaxed six defect structures with PBEsol, and then, with r²SCAN, the best at each charge that the defect held. A relaxation stops, often at its first step in the second functional, once it is predicted to gain under 4 meV more in the first or 8 meV in the second, and that gain is counted. One that runs out of steps may have up to 50 meV left. The size correction (after Kumagai and Oba) uses a static permittivity of 21 to 24 by axis.", "The remaining notes are on the crystal's structure and ground state.", "The gap in r²SCAN is typically 20 to 30% too narrow, by our tests."], "caution": "Some of these results are doubtful; see the notes after them.", "structure": {"cell": {"a": 4.508, "c": 15.245}, "sites": [["Ca", "2a", 0, 0, 0], ["Ca", "2a", 0, 0, 0.3455], ["Ca", "4b", 0, 0.5, 0.1679], ["As", "2a", 0, 0, 0.8071], ["P", "2a", 0, 0, 0.5342], ["O", "2a", 0, 0, 0.164]], "relaxed_in": "r²SCAN", "starting_structure": "a calculated one from the Alexandria database"}, "values": {"host_band_gap_eV": 2.03, "stable_charges": [3, 2, 1, 0], "further_charges_may_be_stable": true, "transition_levels": [{"charges": "+3/+2", "above_valence_band_eV": 0.25, "below_conduction_band_eV": 1.78}, {"charges": "+2/+1", "above_valence_band_eV": 1.01, "below_conduction_band_eV": 1.01}, {"charges": "+1/0", "above_valence_band_eV": 2.02, "below_conduction_band_eV": 0.01, "kind": "shallow donor"}], "formation_energy_with_fermi_level_at_valence_band_top_eV": {"+3": -2.21, "+2": -1.96, "+1": -0.94, "0": 1.08}, "formation_energy_with_fermi_level_in_mid_gap_eV": 0.07, "growth_for_these_energies": {"favours_the_defect": "most", "chemical_potentials_from_elements_at_0_K_eV": {"P": -3.45}, "in_equilibrium_with": ["elemental Ca", "solid Ca₄P₂O from the Materials Project", "solid CaO from the Materials Project"]}, "opposite_growth": {"chemical_potentials_from_elements_at_0_K_eV": {"P": -0.79}, "in_equilibrium_with": ["solid Ca₄P₂O from the Materials Project", "solid CaO from the Materials Project", "solid CaP from the Materials Project"], "adds_to_formation_energy_eV": 2.66}, "unpaired_electrons": {"+3": 0, "+2": 1, "+1": 0}, "capture_of_a_carrier": {"charge_before": 1, "captures": "hole", "zero_phonon_line_eV": 1.02, "relaxation_energy_eV": 0.51, "mean_phonon_energy_meV": 30, "huang_rhys_factor": 17.3, "classical_barrier_to_nonradiative_capture_eV": 0.13, "emission_peak_if_radiative_eV": 0.51, "emission_width_at_300_K_eV": 0.4}}, "ground_state": {"method": "r²SCAN", "program": "our DFT code", "energy_above_hull_meV_per_atom": 1, "magnetic_order": "none"}, "notes_on_the_results": {"notes": ["Aligned by the mean electrostatic potential, HSE06's valence-band top lies 0.26 eV below r²SCAN's, and its conduction-band bottom 0.14 eV above r²SCAN's, whose gap is 1.63 eV with the supercell's settings. Unless it is said below, a deep level stays put while those edges move, so its depth changes by that edge's shift.", "The level (+1/0) is shallow: no supercell had that charge, and a hydrogen-like model with a calculated band mass of 0.32 free-electron masses binds it by under 0.01 eV.", "At a charge of +3, its 9 nearest Ca (at first 2.88 to 3.23 Å away) move by 0.1 to 0.3 Å outwards. At a charge of +2, with one unpaired electron, its 9 nearest Ca (at first 2.88 to 3.23 Å away) move by 0.1 to 0.3 Å outwards. At a charge of +1, its 9 nearest Ca (at first 2.88 to 3.23 Å away) move by up to 0.2 Å outwards and 0.1 Å inwards.", "At a charge of +1 the defect can capture a hole from the valence-band top, which frees 1.02 eV. The atoms then move, by 2.2 amu^½ Å in mass-weighted distance, and give 0.51 eV to phonons, so the emission peaks at 0.51 eV. Of that relaxation, 0.22 eV is the correction for the cell's size, mostly for the ions' polarisation beyond it. The motion and its forces are only those within the cell. By the forces that set off that motion, the phonons' mean energy is 30 meV, and so the Huang–Rhys factor is 17. That makes the band 0.29 eV wide at half its height in the cold, and 0.40 eV at 300 K. The two states' parabolas cross 0.13 eV up, which is the classical barrier to capture without light. Any error in HSE06's gap passes into these energies. Stiff modes rule the phonons' mean energy, so the Huang–Rhys factor is a lower bound. In our tests in GaN, this method's emission peaks were 0.15 to 0.9 eV too low.", "No run was made at a charge of 0, so a deeper state there isn't ruled out. No run was made at a negative charge, since the search stops where PBEsol shows no level of the defect's own for more electrons, so such a state isn't ruled out. That near the valence-band top, and at so high a charge, (+3/+2) may not lie in the gap at all, given the error of the correction for the cell's size. No search was made for a distortion that traps its electron on the host's atoms, and one so light is taken to stay free.", "O₂ is taken as no richer than at 1000 K and 1 bar, and all else is at 0 K. With the Fermi level less than 0.98 eV above the valence-band top its energy is below zero, so it would form until it had pushed the Fermi level back.", "The level (+3/+2) lies inside r²SCAN's own valence band, and would leave the gap if it moved with that edge to HSE06's."]}, "run_times": {"this_property": ["Our DFT code, r²SCAN single point (7 atoms, 75 k-points): 5 s on 4 vCPUs (Intel Xeon).", "Our DFT code, HSE06 single point with band energies (7 atoms, 75 k-points, bands at 1 k-point): 16 s on 16 vCPUs (AMD EPYC).", "Our DFT code, r²SCAN single point with band energies (7 atoms, 147 k-points, bands at 4 k-points): 6 s on 4 vCPUs (Intel Xeon).", "Our DFT code, r²SCAN DFPT Γ-point phonons, permittivity and Born charges with their ground state (7 atoms, 100 k-points, 600-point k-mesh for the density and further k-points of its own for the field's response): 45 s on 16 vCPUs (Intel Xeon).", "pydefect, finite-size charge corrections, 11 runs: 2 to 4 s each on 4 vCPUs, summing to 29 s.", "Its runs, timed or not, include those on the perfect crystal, and any on an element, but not those behind its hull of competing phases."]}}